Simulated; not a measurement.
{"material": "amorphous SiO₂/largely crystalline HfO₂ with an oxide layer of 50% W and 50% Yb, at 10.9×10¹⁴ cations/cm²", "family": "thinner and thicker dipole layers between amorphous silica and largely crystalline hafnia", "design": {"dopant": "Yb", "codopant": "W", "share": 50, "cations": 12}, "added_cations_1e14_per_cm2": {"W": 5.44, "Yb": 5.44}, "method": "Learned potentials made this structure. NEP89 quenched the two films, and PET-MAD relaxed them, and then, with every mass set to 25 u, melted the middle of the stack at 5000 K, held it at 3200 K for 4.5 ps, cooled it to 1400 K in 9 ps and then to 100 K, and relaxed it. r²SCAN in VASP at 420 eV (PAW, Γ point, dipole correction) then relaxed it for up to 12 steps, towards 0.12 eV/Å. Atoms tagged 0 stayed where the potentials put them, and those tagged 2 moved as one body. A threshold shift is the vacuum step of a blank, which is the same stack with a layer of HfO₂, less this stack's. The learned potential is poor for open 4f shells, so it melted Lu in place of Yb, and only the DFT relaxation tells the two apart. There Yb is trivalent, with its 4f electrons held in the core, so their levels are left out of the gap. Our DFT code has no PAW file of Eu, Gd or Yb with 4f in the core, so VASP calculated these cells. The undoped ones are our DFT code's. The blank's layer has as many cations as this one. What HSE06 adds to the blank is taken from a blank with eight. No cell was tested for whether bonds still join the silica to the hafnia.", "check_against_measurements": "At this dose the method failed its check. With La, Al and Y, mean shifts from the blank were 0.37 V off, where predicting no shift gives 0.29, though the three came out in the measured order. From the stack with no layer, which wasn't the check's zero, they were 0.20 V off. The measured values were interpolated or scaled from other doses, and the other elements and quantities are unchecked at this one. No measured shift was compared for W. No measured shift was compared for Yb.", "limits": "There is no silicon channel, gate metal or fixed charge, and the layer was put at the interface by hand. The potentials have no explicit long-range electrostatics. PET-MAD's energies favour large dipoles more than r²SCAN's do, so it probably exaggerates differences between layers. The slab's free faces can set its gap. The melt's height is fixed by an assumed volume for each oxide, which the added thickness mostly repeats.", "note": "This is one small glass. Its step scatters from glass to glass by 0.6 to 1.2 V, depending on the layer, so only the mean of many is a prediction. A state's shares are of its weight inside VASP's PAW spheres, and another division would give other shares.", "zero_of_the_shifts": "The blank only adds HfO₂ to HfO₂, which should shift nothing, yet its vacuum step lies 0.41 ± 0.05 V from that of the stack with no layer, for an unknown cause. So the zero of these shifts is unsure by about that much, and those from the blank were mostly more negative than the measured ones. This layer's mean shift is negative from the blank and positive from the stack with no layer, so the calculation doesn't show which way it moves a threshold.", "threshold_shift_of_all_cells_V": {"mean": -0.281, "standard_error": 0.092, "cells": 128, "mean_from_the_stack_with_no_layer": 0.129}, "r2SCAN": {"vacuum_step_hafnia_less_silica_eV": -2.811, "slab_gap_eV": 1.462, "highest_filled_state_shares": {"Si": 0.0, "O": 0.97, "Hf": 0.0, "W": 0.0, "Yb": 0.03}, "lowest_empty_state_shares": {"Si": 0.0, "O": 0.19, "Hf": 0.09, "W": 0.72, "Yb": 0.0}, "threshold_shift_V": 1.446, "largest_force_left_eV_per_angstrom": 0.201, "dopants": {"W": {"effective_coordination_number": 4.88, "oxygen_bond_angstrom": 1.871, "share_of_its_oxygens_on_Si": 0.14, "share_of_its_oxygens_on_Hf": 0.48}, "Yb": {"effective_coordination_number": 5.46, "oxygen_bond_angstrom": 2.2, "share_of_its_oxygens_on_Si": 0.36, "share_of_its_oxygens_on_Hf": 0.45}}, "Si_O_Si_bridges": 40, "oxygens_on_one_Si": 17, "O_O_bonds": 0}, "structure_from_the_learned_potentials": {"cell_angstrom": [10.5, 10.5, 32.0], "elements": "Si O O O O Si Si O O O Si O Si O O Si Si O Si Si O O O O O O O Si O O Si O O O O O O O Si O Si Si O O Si O Si O O O O Si O O O O Si O O O Si O O Si O O Si O O Si Si Si O O O O Hf O O Hf Hf O O O O O Hf O O O O O Hf O O O Hf O O O O O O Hf O O Hf Hf Hf O O O O O Hf O O Hf Hf Hf O O Hf O O Hf O O O O Hf Hf O O Hf O Hf O Hf Hf O Hf Hf O O O O O W O Yb O Yb O O O O O Yb W O O O O Yb Yb O W W W O W Yb O O O O O O O O O O", "tags": "111110100100100011010101010011010011110010011010100100100001111001011011112111211211121112121122212211112122121221111112222221212122112222122222111111111111111111111111111111111111111", "positions_angstrom": [[2.041, 1.637, 15.653], [5.967, 6.149, 11.145], [4.125, 7.937, 12.088], [8.974, 7.721, 13.127], [0.882, 2.621, 15.081], [1.683, 9.349, 6.085], [9.192, 6.797, 9.806], [3.358, 4.165, 8.681], [4.925, 0.256, 5.843], [8.39, 7.992, 10.587], [9.61, 0.079, 6.27], [5.833, 0.377, 8.31], [4.826, 2.153, 11.035], [0.012, 7.313, 8.962], [5.95, 8.423, 5.513], [5.747, 9.278, 8.579], [7.714, 2.434, 10.119], [3.643, 1.908, 9.976], [7.364, 8.308, 6.357], [9.104, 0.944, 12.401], [2.105, 6.207, 7.928], [1.013, 7.521, 11.658], [8.967, 1.576, 6.091], [8.522, 9.059, 19.193], [4.511, 8.769, 7.634], [1.249, 0.213, 15.857], [7.072, 8.589, 7.941], [4.584, 9.181, 6.04], [8.875, 1.915, 11.116], [2.24, 9.104, 13.782], [1.116, 0.447, 8.39], [5.493, 8.628, 10.032], [8.209, 4.13, 6.782], [3.106, 8.949, 5.362], [6.535, 8.259, 12.634], [1.652, 5.182, 10.427], [6.306, 1.685, 10.529], [5.873, 1.809, 14.433], [8.014, 2.541, 7.014], [8.266, 6.064, 8.682], [8.27, 8.674, 17.578], [0.682, 6.831, 7.557], [0.907, 7.991, 6.478], [0.09, 0.402, 12.643], [4.635, 0.941, 13.872], [1.533, 2.036, 8.375], [8.004, 8.537, 12.068], [8.243, 2.182, 8.585], [9.704, 5.767, 10.94], [2.145, 10.183, 7.397], [6.48, 2.259, 6.606], [5.089, 8.338, 13.385], [10.131, 0.107, 7.827], [10.202, 5.732, 6.901], [0.499, 7.05, 14.938], [7.892, 6.78, 6.188], [8.597, 5.654, 7.132], [3.987, 2.076, 7.415], [8.492, 9.428, 5.95], [0.908, 5.117, 12.93], [0.722, 5.941, 11.561], [3.797, 6.55, 9.811], [7.366, 4.002, 10.411], [5.31, 1.259, 7.047], [0.48, 10.253, 5.391], [4.928, 3.736, 11.39], [3.064, 2.584, 8.613], [1.294, 10.355, 9.864], [4.883, 9.857, 13.944], [2.675, 5.5, 9.248], [4.854, 7.292, 10.759], [6.31, 4.609, 11.499], [0.25, 0.084, 22.93], [2.35, 8.304, 16.522], [1.964, 9.332, 24.824], [6.86, 7.855, 17.787], [5.454, 6.629, 22.358], [10.115, 1.769, 17.79], [8.962, 9.332, 24.823], [2.058, 6.622, 22.497], [8.84, 1.572, 22.501], [3.714, 9.006, 26.637], [0.229, 5.615, 22.894], [8.58, 1.74, 13.778], [3.776, 2.754, 22.589], [1.959, 1.359, 24.623], [8.884, 0.598, 19.055], [10.328, 4.906, 16.577], [1.967, 5.272, 20.986], [5.463, 4.08, 24.823], [5.216, 2.526, 20.555], [8.964, 4.084, 24.826], [0.194, 4.077, 21.154], [5.496, 5.119, 20.945], [3.712, 1.313, 26.577], [0.212, 6.565, 26.587], [3.714, 10.444, 25.106], [1.919, 2.72, 20.737], [7.213, 6.564, 26.582], [1.964, 4.083, 24.821], [2.038, 0.148, 21.29], [7.214, 0.295, 23.023], [1.768, 8.286, 21.215], [3.745, 4.106, 21.008], [0.216, 3.754, 26.636], [3.717, 7.924, 22.942], [5.463, 7.859, 26.213], [0.212, 10.446, 25.107], [3.641, 9.284, 21.519], [7.212, 3.754, 26.638], [5.342, 10.454, 20.922], [0.212, 9.007, 26.636], [8.961, 1.36, 24.626], [3.793, 0.224, 23.021], [1.544, 1.852, 18.906], [7.193, 2.716, 22.358], [5.19, 2.443, 17.66], [5.562, 1.4, 22.46], [8.732, 6.563, 22.437], [8.962, 7.86, 26.213], [8.964, 6.611, 24.629], [3.714, 6.563, 26.585], [5.462, 2.608, 26.212], [5.46, 1.359, 24.626], [0.212, 1.313, 26.579], [2.077, 1.701, 22.588], [7.211, 9.005, 26.637], [9.267, 2.559, 20.654], [5.461, 6.607, 24.629], [3.695, 5.397, 22.847], [8.963, 2.608, 26.212], [1.962, 7.861, 26.216], [9.375, 7.693, 16.93], [7.139, 5.511, 23.058], [0.213, 5.198, 25.114], [5.464, 9.33, 24.821], [3.714, 5.197, 25.111], [7.214, 1.312, 26.583], [7.136, 3.253, 14.611], [7.214, 5.196, 25.111], [1.962, 6.611, 24.632], [1.963, 2.608, 26.209], [7.214, 10.446, 25.109], [3.713, 3.754, 26.636], [7.162, 7.651, 21.691], [4.349, 1.292, 12.319], [7.498, 8.351, 15.314], [8.543, 2.879, 16.181], [9.544, 3.711, 17.579], [8.189, 5.829, 15.144], [9.637, 0.916, 15.53], [0.249, 2.732, 22.725], [7.275, 3.735, 20.464], [8.972, 5.198, 20.997], [9.086, 0.057, 21.111], [3.338, 1.417, 14.741], [4.7, 7.77, 20.666], [0.44, 0.04, 19.513], [1.405, 9.515, 11.711], [8.994, 7.449, 14.971], [8.184, 4.393, 18.452], [6.883, 4.349, 13.005], [7.195, 1.635, 19.33], [5.858, 4.274, 15.931], [6.432, 8.626, 19.844], [6.203, 6.607, 16.051], [4.957, 7.287, 14.578], [0.312, 9.69, 21.291], [4.332, 4.235, 17.214], [1.318, 8.782, 15.235], [2.388, 2.163, 17.148], [5.214, 1.242, 19.026], [1.203, 4.807, 14.886], [5.693, 10.174, 18.388], [3.058, 4.547, 16.015], [9.948, 9.315, 15.003], [9.939, 8.2, 21.823], [3.419, 0.964, 19.179], [0.397, 3.738, 18.964], [4.876, 5.842, 17.66], [8.465, 10.287, 17.131], [3.546, 3.979, 18.876], [8.172, 10.13, 12.135]]}, "structure_after_r2SCAN": {"cell_angstrom": [10.5, 10.5, 32.0], "elements": "Si O O O O Si Si O O O Si O Si O O Si Si O Si Si O O O O O O O Si O O Si O O O O O O O Si O Si Si O O Si O Si O O O O Si O O O O Si O O O Si O O Si O O Si O O Si Si Si O O O O Hf O O Hf Hf O O O O O Hf O O O O O Hf O O O Hf O O O O O O Hf O O Hf Hf Hf O O O O O Hf O O Hf Hf Hf O O Hf O O Hf O O O O Hf Hf O O Hf O Hf O Hf Hf O Hf Hf O O O O O W O Yb O Yb O O O O O Yb W O O O O Yb Yb O W W W O W Yb O O O O O O O O O O", "tags": "111110100100100011010101010011010011110010011010100100100001111001011011112111211211121112121122212211112122121221111112222221212122112222122222111111111111111111111111111111111111111", "positions_angstrom": [[2.259, 1.661, 15.596], [5.999, 6.131, 11.138], [4.233, 7.91, 12.123], [9.101, 7.765, 13.137], [1.093, 2.605, 14.98], [1.683, 9.349, 6.085], [9.194, 6.805, 9.79], [3.358, 4.165, 8.681], [4.925, 0.256, 5.843], [8.438, 8.023, 10.573], [9.61, 0.079, 6.27], [5.833, 0.377, 8.31], [4.882, 2.124, 11.025], [0.012, 7.313, 8.962], [5.95, 8.423, 5.513], [5.747, 9.278, 8.579], [7.761, 2.432, 10.109], [3.687, 1.921, 9.972], [7.364, 8.308, 6.357], [9.251, 0.98, 12.332], [2.105, 6.207, 7.928], [1.086, 7.522, 11.675], [8.967, 1.576, 6.091], [8.655, 9.114, 18.912], [4.511, 8.769, 7.634], [1.476, 0.238, 15.864], [7.072, 8.589, 7.941], [4.584, 9.181, 6.04], [8.975, 1.93, 11.056], [2.484, 9.142, 13.772], [1.116, 0.447, 8.39], [5.5, 8.619, 10.032], [8.209, 4.13, 6.782], [3.106, 8.949, 5.362], [6.674, 8.263, 12.628], [1.64, 5.181, 10.417], [6.375, 1.662, 10.553], [6.056, 1.806, 14.294], [8.014, 2.541, 7.014], [8.266, 6.064, 8.682], [8.38, 8.698, 17.232], [0.682, 6.831, 7.557], [0.907, 7.991, 6.478], [0.244, 0.474, 12.642], [4.81, 0.906, 13.814], [1.533, 2.036, 8.375], [8.126, 8.565, 12.06], [8.243, 2.182, 8.585], [9.699, 5.802, 10.955], [2.145, 10.183, 7.397], [6.48, 2.259, 6.606], [5.239, 8.319, 13.378], [10.131, 0.107, 7.827], [10.202, 5.732, 6.901], [0.785, 7.046, 14.925], [7.892, 6.78, 6.188], [8.597, 5.654, 7.132], [3.987, 2.076, 7.415], [8.492, 9.428, 5.95], [0.881, 5.114, 12.907], [0.728, 5.953, 11.543], [3.796, 6.542, 9.837], [7.4, 3.993, 10.396], [5.31, 1.259, 7.047], [0.48, 10.253, 5.391], [4.997, 3.694, 11.449], [3.064, 2.584, 8.613], [1.301, 10.347, 9.866], [5.074, 9.834, 13.956], [2.675, 5.5, 9.248], [4.888, 7.272, 10.75], [6.366, 4.599, 11.495], [0.463, 0.007, 22.731], [2.64, 8.374, 16.551], [2.186, 9.294, 24.61], [7.086, 7.726, 17.706], [5.684, 6.572, 22.157], [10.35, 1.762, 17.631], [9.184, 9.294, 24.608], [2.28, 6.563, 22.297], [9.061, 1.493, 22.289], [3.936, 8.967, 26.422], [0.46, 5.564, 22.714], [8.736, 1.793, 13.693], [3.993, 2.689, 22.42], [2.181, 1.321, 24.408], [9.088, 0.571, 18.848], [10.592, 4.911, 16.478], [2.188, 5.194, 20.832], [5.685, 4.042, 24.608], [5.421, 2.469, 20.397], [9.186, 4.045, 24.612], [0.418, 4.01, 20.973], [5.723, 5.046, 20.791], [3.934, 1.274, 26.362], [0.434, 6.527, 26.373], [3.936, 10.406, 24.892], [2.158, 2.658, 20.572], [7.435, 6.525, 26.368], [2.186, 4.045, 24.607], [2.247, 0.085, 21.088], [7.426, 0.233, 22.822], [2.003, 8.22, 21.038], [3.974, 4.046, 20.842], [0.438, 3.716, 26.421], [3.944, 7.868, 22.755], [5.685, 7.821, 25.998], [0.434, 10.408, 24.893], [3.862, 9.209, 21.326], [7.434, 3.716, 26.423], [5.548, 10.403, 20.727], [0.434, 8.969, 26.421], [9.183, 1.322, 24.411], [4.012, 0.16, 22.816], [1.762, 1.791, 18.776], [7.421, 2.633, 22.155], [5.389, 2.387, 17.494], [5.778, 1.35, 22.257], [8.96, 6.5, 22.236], [9.184, 7.822, 25.999], [9.186, 6.573, 24.414], [3.936, 6.525, 26.37], [5.684, 2.57, 25.998], [5.682, 1.32, 24.412], [0.434, 1.275, 26.364], [2.306, 1.632, 22.386], [7.433, 8.967, 26.422], [9.498, 2.473, 20.468], [5.683, 6.568, 24.414], [3.921, 5.354, 22.663], [9.185, 2.57, 25.997], [2.184, 7.822, 26.002], [9.685, 7.738, 16.867], [7.362, 5.462, 22.867], [0.435, 5.16, 24.899], [5.686, 9.292, 24.606], [3.936, 5.159, 24.897], [7.436, 1.274, 26.369], [7.333, 3.216, 14.501], [7.436, 5.157, 24.896], [2.184, 6.573, 24.417], [2.185, 2.57, 25.994], [7.436, 10.408, 24.895], [3.935, 3.716, 26.422], [7.394, 7.567, 21.495], [4.418, 1.202, 12.276], [7.833, 8.378, 15.496], [8.769, 2.879, 16.055], [9.772, 3.693, 17.446], [8.45, 5.843, 15.052], [9.877, 0.931, 15.353], [0.475, 2.657, 22.528], [7.486, 3.673, 20.282], [9.191, 5.098, 20.852], [9.293, -0.026, 20.914], [3.556, 1.401, 14.72], [4.936, 7.712, 20.496], [0.645, -0.024, 19.299], [1.531, 9.52, 11.699], [9.358, 7.408, 14.941], [8.402, 4.39, 18.318], [7.008, 4.38, 12.981], [7.4, 1.593, 19.181], [6.122, 4.242, 15.858], [6.682, 8.557, 19.648], [6.467, 6.554, 15.972], [5.167, 7.264, 14.569], [0.52, 9.618, 21.065], [4.57, 4.21, 17.084], [1.594, 8.831, 15.253], [2.601, 2.248, 17.065], [5.429, 1.168, 18.859], [1.436, 4.78, 14.788], [5.915, 10.11, 18.183], [3.325, 4.529, 15.835], [10.237, 9.314, 14.904], [10.153, 8.102, 21.594], [3.618, 0.897, 19.002], [0.625, 3.695, 18.847], [5.092, 5.836, 17.529], [8.675, 10.361, 16.914], [3.789, 3.978, 18.759], [8.331, 10.151, 12.139]]}, "run_times": ["melt and quench of 2 cells with the learned potential PET-MAD, 64 runs (183 atoms): 2,363 to 5,221 s each on 4 vCPUs (AMD EPYC, Intel Xeon).", "r²SCAN relaxation in VASP, 128 runs (183 atoms): 1,918 to 6,652 s each on 16 vCPUs (AMD EPYC, Intel Xeon).", "HSE06 single point in VASP, 4 runs (183 atoms): 1,917 to 3,871 s each on 16 vCPUs (AMD EPYC)."]}